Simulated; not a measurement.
{"formula": "RbPaTiO5", "space_group": "C2/c", "property": "refractive index and optical absorption", "method": {"name": "r²SCAN by independent particles, moved to HSE06's gap, without excitons, local fields, phonons or spin–orbit coupling", "program": "dft", "known_error": "In our tests on 54 crystals with direct gaps over 1.2 eV, it missed the refractive index measured below the gap by 3% on average, while Abbe numbers were about a quarter too high, and absorption near the edge was often only half the measured."}, "notes": ["If p, d or f levels of Pa form a band edge, spin–orbit coupling mixes them, which can brighten a weak or forbidden transition, though not one that parity forbids. r²SCAN misplaces the f levels of Pa, so the transitions from or to them are unreliable.", "The onsets share the error of HSE06's gap. In our three tests on gaps that end in an empty f level, HSE06 without spin–orbit coupling lay 0 to 1.1 eV above the measured optical gap.", "Coordinates of k are in the reciprocal axes of the conventional cell.", "The remaining notes are on the crystal's structure and ground state.", "Few compounds of Pa have been made, so a missing competing phase is likelier than usual.", "Where empty 5f levels set the gap, that in r²SCAN can be far narrower than a hybrid functional's, and we haven't tested it against measurement.", "With spin–orbit coupling a gap in r²SCAN is usually too narrow, so it needn't be nearer the real one than the gap without."], "caution": "Some of these results are doubtful; see the notes after them.", "structure": {"cell": {"a": 7.575, "b": 10.021, "c": 8.102, "beta": 115.34}, "sites": [["Rb", "4e", 0, 0.3333, 0.25], ["Pa", "4a", 0, 0, 0], ["Ti", "4e", 0, 0.6895, 0.25], ["O", "4e", 0, 0.0612, 0.25], ["O", "8f", 0.0828, 0.2027, 0.6134], ["O", "8f", 0.1965, 0.4213, 0.8935]], "relaxed_in": "r²SCAN", "starting_structure": "a calculated one from the Alexandria database"}, "values": {"refractive_index_at_long_wavelengths": 1.88, "electronic_permittivity": 3.53, "refractive_index_at_589_nm": 1.92, "refractive_index_at_589_nm_by_polarisation": {"at 3° from a": 1.88, "nearly perpendicular to the ab plane": 1.93, "along b": 1.94}, "birefringence_at_long_wavelengths": 0.052, "birefringence_at_589_nm": 0.056, "abbe_number": 33, "onset_of_direct_absorption_at_1_per_μm_eV": 5.42, "onset_above_band_gap_eV": 0.28, "onset_of_direct_absorption_at_10_per_μm_eV": 5.7, "direct_absorption_at_589_nm_per_μm": 0, "efficiency_of_an_ideal_solar_cell_0.5_μm_thick_by_direct_absorption_percent": 0.0}, "ground_state": {"method": "r²SCAN", "program": "dft", "energy_above_hull_meV_per_atom": 35, "magnetic_order": "none"}, "notes_on_the_results": {"notes": ["Every transition is moved up by 1.48 eV, which makes the least direct gap 5.14 eV, as in HSE06. That is also its band gap.", "The transition across r²SCAN's least direct gap, at the zone-boundary point k = (0, 1, 0), is forbidden or nearly so: its Kane energy 2|p|²/m is under 0.01 eV. The first transition at that point whose mean Kane energy is 1 eV or more lies 1.44 eV higher.", "The polarisations' onsets lie close together: their spread, from where one reaches 1 per μm to where all do, is 0.08 eV.", "Up to 12 eV, the mean ε₂, smoothed by 0.1 eV, has peaks of 4.3 at 6.3 eV and 5.4 at 8.6 eV.", "Spin–orbit coupling, which is left out, narrows the least direct gap by 0.28 eV, and may move the onsets by as much."]}, "run_times": {"this_property": ["HSE06 single point with band energies (16 atoms, 3×3×3 k-mesh, bands at 6 k-points): 78 s on 16 vCPUs (AMD EPYC).", "r²SCAN single point with independent-particle optics (16 atoms, 63 k-points, 154 bands, k·p interpolation between the k-points): 2.4 min on 4 vCPUs (Intel Xeon).", "r²SCAN single point with independent-particle optics (16 atoms, 63 k-points, 1 k-point for the optics, 65 empty bands): 37 s on 4 vCPUs (Intel Xeon).", "Together these used 33 vCPU-minutes."]}}